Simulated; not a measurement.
{"formula": "ZrWMoO8", "space_group": "P3m1", "property": "Raman spectrum", "method": {"name": "harmonic modes at Γ, from force constants by displacements in r²SCAN+rVV10, and Born charges and Raman tensors by perturbation theory in r²SCAN, with Placzek's formula for a powder's areas at 532 nm and 300 K, off resonance", "program": "The DFT code, with our own scripts for the modes, their symmetries and their areas", "known_error": "In our tests on 40 insulators, half of 110 measured Raman lines were met within 1.4%, and nine in ten within 7%; the line of largest area was the one that is measured strongest in 8 of 10 crystals (whose spectra we took from memory), and no efficiency was set against a measured one."}, "notes": ["Strongest means of largest area. Widths aren't calculated, and a narrow line may stand taller.", "Only a few kinds of bond are examined in naming a mode's motion, so it may also stretch others.", "Polar modes are given at their transverse frequencies, with only the Raman area that is scattered within about 15 cm⁻¹ of those. Their longitudinal and oblique waves scatter at other frequencies, and are left out of the lines, the total and the shares.", "Stability away from Γ wasn't calculated.", "The values leave out spin–orbit coupling.", "The remaining notes are on the crystal's structure and ground state.", "In a wide-gap oxide of Ti, V, Nb, Ta, Mo or W, the gap in r²SCAN+rVV10 is typically 0 to 15% below the measured edge of absorption, by our tests."], "caution": "The crystal's structure or ground state is in some doubt; see the notes after the results.", "values": {"lines_allowed_by_symmetry": 18, "strongest_line_cm-1": 781, "strongest_line_percent_of_area": 39, "strongest_line_efficiency_1e-9_per_cm_per_sr": 420, "total_efficiency_1e-9_per_cm_per_sr": 1100, "lines": [{"frequency_cm-1": 27, "symmetry": "E", "area_percent_of_strongest": null, "kinetic_energy_and_motion": "O 84%"}, {"frequency_cm-1": 140, "symmetry": "E", "area_percent_of_strongest": "<1", "kinetic_energy_and_motion": "O 87%"}, {"frequency_cm-1": 151, "symmetry": "A1", "area_percent_of_strongest": 23, "kinetic_energy_and_motion": "W 44%, Mo 35%, O 19%"}, {"frequency_cm-1": 156, "symmetry": "E", "area_percent_of_strongest": 14, "kinetic_energy_and_motion": "O 54%, Mo 26%, W 19%"}, {"frequency_cm-1": 220, "symmetry": "E", "area_percent_of_strongest": "<1", "kinetic_energy_and_motion": "Zr 64%, O 35%"}, {"frequency_cm-1": 229, "symmetry": "A1", "area_percent_of_strongest": "<1", "kinetic_energy_and_motion": "Zr 53%, Mo 23%, O 17%"}, {"frequency_cm-1": 288, "symmetry": "E", "area_percent_of_strongest": 2, "kinetic_energy_and_motion": "O 87%"}, {"frequency_cm-1": 311, "symmetry": "A1", "area_percent_of_strongest": "<1", "kinetic_energy_and_motion": "O 72%, Zr 25%"}, {"frequency_cm-1": 328, "symmetry": "E", "area_percent_of_strongest": 13, "kinetic_energy_and_motion": "O 99%"}, {"frequency_cm-1": 344, "symmetry": "E", "area_percent_of_strongest": 5, "kinetic_energy_and_motion": "O 83%"}, {"frequency_cm-1": 345, "symmetry": "A1", "area_percent_of_strongest": 2, "kinetic_energy_and_motion": "O 95%"}, {"frequency_cm-1": 359, "symmetry": "E", "area_percent_of_strongest": 14, "kinetic_energy_and_motion": "O 75%, Mo 21%"}, {"frequency_cm-1": 756, "symmetry": "E", "area_percent_of_strongest": 29, "kinetic_energy_and_motion": "O 80%, Mo 18%; stretches Mo–O"}, {"frequency_cm-1": 781, "symmetry": "E", "area_percent_of_strongest": 100, "kinetic_energy_and_motion": "O 89%; stretches W–O"}, {"frequency_cm-1": 890, "symmetry": "A1", "area_percent_of_strongest": "<1", "kinetic_energy_and_motion": "O 90%; stretches Mo–O and W–O"}, {"frequency_cm-1": 952, "symmetry": "A1", "area_percent_of_strongest": 22, "kinetic_energy_and_motion": "O 86%; stretches W–O and Mo–O"}, {"frequency_cm-1": 1003, "symmetry": "A1", "area_percent_of_strongest": 7, "kinetic_energy_and_motion": "O 95%; stretches Mo–O"}, {"frequency_cm-1": 1038, "symmetry": "A1", "area_percent_of_strongest": 27, "kinetic_energy_and_motion": "O 100%; stretches W–O"}], "optical_modes_by_where_symmetry_allows_them": {"Raman and infrared": "8A1 + 10E", "neither Raman nor infrared": "2A2"}, "mean_electronic_permittivity": 3.8}, "structure": {"cell": {"a": 5.938, "c": 5.476}, "sites": [["Zr", "1a", 0, 0, 0], ["W", "1b", "1/3", "2/3", 0.3131], ["Mo", "1c", "2/3", "1/3", 0.689], ["O", "1b", "1/3", "2/3", 0.6272], ["O", "1c", "2/3", "1/3", 0.3783], ["O", "3d", 0.1671, 0.8329, 0.2132], ["O", "3d", 0.832, 0.168, 0.7893]], "relaxed_in": "r²SCAN+rVV10", "starting_structure": "a calculated one from the Materials Project"}, "ground_state": {"method": "r²SCAN+rVV10", "program": "dft", "energy_above_hull_meV_per_atom": 58, "magnetic_order": "none"}, "notes_on_the_results": {"notes": ["Its lines under 50 cm⁻¹ aren't counted among the strongest, in the shares or in the efficiencies. They lie close to the laser's own line, and their areas go nearly as the inverse square of an unsure frequency. As calculated, and in percent of the strongest line above 50 cm⁻¹, the area is 6 at 27 cm⁻¹.", "For the three strongest lines above 50 cm⁻¹, the sites with at least 15% of the kinetic energy are: O3 (79%) in the E line at 781 cm⁻¹; O4 (70%) and Mo (18%) in the E line at 756 cm⁻¹; O3 (63%), O1 (19%) and O4 (17%) in the A1 line at 1038 cm⁻¹. An element's sites are numbered in the structure's order.", "The remaining notes are on the crystal's structure and ground state.", "In a separate calculation of its elastic constants at 0 K, a strain lowered the structure's energy, so it came out mechanically unstable. These values are for it undistorted.", "The crystal's relaxation moved far from the starting structure.", "Another structure of this formula, one from the Materials Project in space group R3, lies 19 meV per atom below the crystal."]}, "run_times": {"this_property": ["r²SCAN+rVV10 finite-difference Γ-point phonons with their ground state (11 atoms, 80 k-points): 33 s on 16 vCPUs (AMD EPYC).", "r²SCAN DFPT permittivity and Born charges with their ground state (11 atoms, 80 k-points, further k-points of its own for the field's response): 12 s on 16 vCPUs (AMD EPYC).", "r²SCAN DFPT Raman tensors and χ⁽²⁾ with their ground state (11 atoms, 3×3×3 k-mesh, 4×4×4 k-mesh for the density and further k-points of its own for the field's response): 25 s on 16 vCPUs (AMD EPYC).", "Together these used 19 vCPU-minutes."]}}